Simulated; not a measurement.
{"material": "amorphous Be₀.₈Si₀.₂O₁.₂ on Si", "family": "amorphous insulators on silicon, germanium and other cubic channels", "design": {"channel": "Si", "host": "Be", "guest": "Si", "share": 0.2, "nitrogen": 0}, "what": "one cell of amorphous Be₀.₈Si₀.₂O₁.₂", "formula": "Be52O78Si13", "method": "Quenched from the melt with the learned potential PET-MAD, which also gave the vibrations, and relaxed with its cell in r²SCAN (our DFT code). The gap with vibrations is from one snapshot, so its difference from the gap at rest is noisy. A gap is at Γ. It passes over one filled level for every 20 anions, and up to as many empty ones that are spread over fewer than ten atoms. The optical permittivity is from r²SCAN in VASP.", "check_against_measurements": {"summary": "This method failed its check, against internal photoemission from one group on 12 channels and photoemission from seven groups on silicon. Between channels, a change in the insulator's conduction edge over the channel's valence edge was 0.68 eV off (root mean square), where 0.5 was allowed and predicting no change gives 0.70. A change of insulator was 0.69 eV off for electrons, against 0.64, and 0.87 for holes, against 0.92. Without silica, both were about twice as far off as predicting no change. Against internal photoemission, the conduction edges of insulators other than silica lay 0.5 eV too low on silicon, on average, and 0.5 eV too high on germanium. Barriers for holes were 0.7 eV too high on average, and Al₂O₃'s and HfO₂'s on silicon 0.9 to 2.3 eV too high. Nine of the alloy channels weren't compared, SiGe among them. The channel's gap, which the barrier for electrons subtracts, is unchecked, as are the density, the permittivity and the bonds.", "properties": {}}, "caveats": ["By our own rule, a cell is partly crystallised if its cations' strongest Bragg peak is over half a perfect crystal's. Glassy ones have 0.15 to 0.4 of it, and some lie between.", "The hybrid's gaps of these glasses can miss those of real films by about 2 eV either way. Silica's is 9.9 eV against a measured 8.9 (Afanas'ev and Stesmans, 2000)."], "quench_ps": 14.4, "partly_crystallised": false, "density_g_cm3": 2.314, "optical_permittivity_zz": 2.472, "gap_ev": {"r2scan": 5.117, "hse06": 6.265, "dielectric_dependent_pbe0": 8.559, "dielectric_dependent_pbe0_with_vibrations": 8.254}, "cations": {"Be": {"anions_around": 3.442, "median_bond_angstrom": 1.591}, "Si": {"anions_around": 4.0, "median_bond_angstrom": 1.628}}, "largest_force_left_ev_angstrom": 0.045, "structure_from_learned_potential": {"lattice_angstrom": [[11.454, 0.0, 0.0], [0.0, 11.454, 0.0], [0.0, 0.0, 11.454]], "sites_fractional": [["O", 0.0491, 0.6005, 0.0675], ["O", 0.2493, 0.5962, 0.1872], ["Be", 0.65, 0.3048, 0.7939], ["Be", 0.2258, 0.4254, 0.413], ["O", 0.3766, 0.8678, 0.6975], ["O", 0.2137, 0.2108, 0.9392], ["Si", 0.1285, 0.6644, 0.1617], ["Be", 0.2767, 0.24, 0.2838], ["O", 0.0793, 0.9065, 0.9086], ["Be", 0.1448, 0.7144, 0.8351], ["O", 0.1445, 0.7911, 0.7146], ["O", 0.8146, 0.299, 0.2033], ["O", 0.5864, 0.3274, 0.2587], ["Be", 0.0629, 0.0413, 0.5714], ["O", 0.7891, 0.4935, 0.6098], ["Be", 0.2468, 0.0756, 0.9125], ["Be", 0.3676, 0.0366, 0.2554], ["Si", 0.8038, 0.8886, 0.0483], ["Be", 0.3079, 0.5589, 0.7242], ["O", 0.7447, 0.9578, 0.4076], ["O", 0.975, 0.6387, 0.6405], ["Be", 0.6995, 0.7083, 0.8493], ["Be", 0.8791, 0.9018, 0.6344], ["O", 0.53, 0.4434, 0.9839], ["O", 0.7431, 0.4753, 0.0728], ["O", 0.07, 0.0208, 0.1393], ["Be", 0.288, 0.6437, 0.9353], ["O", 0.8916, 0.7792, 0.0023], ["Be", 0.1428, 0.9049, 0.23], ["O", 0.6768, 0.8385, 0.8173], ["Be", 0.9751, 0.3211, 0.894], ["O", 0.6608, 0.1171, 0.562], ["O", 0.4673, 0.7177, 0.2302], ["Si", 0.9636, 0.0035, 0.2309], ["O", 0.4723, 0.9405, 0.921], ["Be", 0.5156, 0.1353, 0.0901], ["O", 0.4307, 0.2108, 0.0187], ["Be", 0.2915, 0.4572, 0.1969], ["O", 0.8649, 0.3027, 0.9691], ["Be", 0.466, 0.1933, 0.69], ["Be", 0.4155, 0.9794, 0.7869], ["Be", 0.727, 0.5284, 0.7303], ["Be", 0.7326, 0.5548, 0.1949], ["Be", 0.2126, 0.0915, 0.6978], ["Be", 0.9167, 0.247, 0.2958], ["O", 0.8796, 0.7734, 0.391], ["O", 0.2467, 0.1886, 0.1607], ["O", 0.6214, 0.6261, 0.9277], ["Be", 0.0762, 0.7305, 0.6096], ["O", 0.5919, 0.5125, 0.6599], ["O", 0.4294, 0.4908, 0.1916], ["Be", 0.4026, 0.9736, 0.0337], ["Be", 0.1798, 0.8684, 0.997], ["Be", 0.0961, 0.5277, 0.8666], ["Be", 0.451, 0.8931, 0.5927], ["O", 0.434, 0.0042, 0.5083], ["O", 0.2294, 0.5575, 0.4384], ["Si", 0.3012, 0.2536, 0.0447], ["Si", 0.5429, 0.6679, 0.3369], ["O", 0.8532, 0.937, 0.1694], ["O", 0.433, 0.544, 0.8022], ["Be", 0.9156, 0.6899, 0.7629], ["O", 0.5079, 0.0715, 0.7182], ["Si", 0.0417, 0.3039, 0.5075], ["O", 0.1852, 0.3297, 0.504], ["Be", 0.3909, 0.6311, 0.1629], ["Be", 0.615, 0.2885, 0.3932], ["O", 0.9635, 0.2171, 0.8105], ["O", 0.0104, 0.1804, 0.5707], ["O", 0.2316, 0.7594, 0.9322], ["O", 0.2602, 0.3713, 0.2971], ["O", 0.2631, 0.9912, 0.0195], ["Si", 0.4765, 0.4451, 0.7086], ["O", 0.1008, 0.7535, 0.4815], ["Si", 0.6594, 0.4898, 0.9583], ["O", 0.3446, 0.1473, 0.3595], ["Be", 0.8203, 0.3563, 0.0791], ["Be", 0.2834, 0.7791, 0.6799], ["O", 0.4524, 0.0312, 0.1501], ["O", 0.6236, 0.5556, 0.2755], ["O", 0.1811, 0.2411, 0.7157], ["Si", 0.6873, 0.2303, 0.2185], ["O", 0.9792, 0.9343, 0.5461], ["Be", 0.7214, 0.1088, 0.6826], ["O", 0.8423, 0.6173, 0.2201], ["O", 0.0818, 0.0375, 0.7146], ["O", 0.7815, 0.8066, 0.5849], ["Si", 0.9209, 0.5259, 0.57], ["O", 0.147, 0.8021, 0.1358], ["O", 0.3439, 0.4295, 0.6539], ["O", 0.2116, 0.0637, 0.5504], ["O", 0.9983, 0.411, 0.5934], ["O", 0.9207, 0.8399, 0.7689], ["O", 0.5208, 0.312, 0.7453], ["O", 0.7035, 0.4271, 0.8383], ["O", 0.6858, 0.1765, 0.3507], ["O", 0.6492, 0.7453, 0.3913], ["Be", 0.7979, 0.9215, 0.8148], ["O", 0.3909, 0.6078, 0.0133], ["Be", 0.4871, 0.5801, 0.9208], ["O", 0.2541, 0.9741, 0.2475], ["Be", 0.3421, 0.6114, 0.5024], ["Be", 0.2029, 0.0518, 0.1407], ["Si", 0.7508, 0.8261, 0.4457], ["O", 0.0587, 0.6531, 0.292], ["O", 0.7822, 0.9889, 0.699], ["O", 0.9213, 0.1183, 0.293], ["O", 0.3739, 0.2139, 0.5871], ["Be", 0.0779, 0.9112, 0.7719], ["O", 0.8434, 0.9713, 0.9347], ["O", 0.0827, 0.3968, 0.8779], ["O", 0.7294, 0.2004, 0.7856], ["O", 0.668, 0.8645, 0.04], ["O", 0.2956, 0.3943, 0.0616], ["Be", 0.9725, 0.6729, 0.9879], ["Be", 0.6861, 0.8685, 0.67], ["O", 0.79, 0.6365, 0.7861], ["Be", 0.0085, 0.8545, 0.439], ["O", 0.9883, 0.3186, 0.3799], ["Be", 0.5416, 0.4517, 0.2484], ["O", 0.5814, 0.8931, 0.5973], ["Be", 0.1627, 0.2906, 0.8397], ["Be", 0.0384, 0.1736, 0.7094], ["Be", 0.6641, 0.4585, 0.5586], ["O", 0.015, 0.6453, 0.86], ["O", 0.2171, 0.5793, 0.8296], ["O", 0.3083, 0.6567, 0.6277], ["Be", 0.5949, 0.8883, 0.9296], ["Be", 0.2672, 0.3077, 0.6186], ["Si", 0.9164, 0.65, 0.3301], ["O", 0.0357, 0.9127, 0.3182], ["Be", 0.7087, 0.0776, 0.4421], ["Si", 0.3364, 0.1051, 0.4977], ["Be", 0.5588, 0.0311, 0.594], ["O", 0.9184, 0.5534, 0.432], ["Be", 0.4161, 0.4659, 0.0549], ["Be", 0.8394, 0.2118, 0.8627], ["O", 0.6463, 0.1642, 0.1059], ["Be", 0.1406, 0.6506, 0.4096], ["Be", 0.9509, 0.8785, 0.9102], ["O", 0.4597, 0.6225, 0.4406], ["O", 0.6127, 0.3711, 0.4858], ["O", 0.2966, 0.052, 0.7952]]}, "structure_after_r2scan": {"lattice_angstrom": [[11.482, -0.147, -0.052], [-0.147, 11.3, 0.007], [-0.052, 0.007, 11.516]], "sites_fractional": [["O", 0.0401, 0.5927, 0.0703], ["O", 0.245, 0.5938, 0.1842], ["Be", 0.6452, 0.303, 0.7976], ["Be", 0.2249, 0.4243, 0.4107], ["O", 0.3776, 0.8682, 0.6996], ["O", 0.2144, 0.2065, 0.9391], ["Si", 0.1229, 0.6585, 0.1623], ["Be", 0.2763, 0.2366, 0.2836], ["O", 0.081, 0.907, 0.9087], ["Be", 0.1456, 0.7138, 0.8344], ["O", 0.145, 0.7916, 0.7151], ["O", 0.817, 0.3055, 0.2032], ["O", 0.5872, 0.3292, 0.2567], ["Be", 0.0649, 0.0405, 0.5731], ["O", 0.7888, 0.4863, 0.6146], ["Be", 0.2467, 0.0708, 0.9121], ["Be", 0.3701, 0.0324, 0.2561], ["Si", 0.806, 0.8848, 0.0465], ["Be", 0.3084, 0.5607, 0.7214], ["O", 0.7541, 0.9635, 0.41], ["O", 0.9724, 0.6398, 0.6406], ["Be", 0.7009, 0.7093, 0.8484], ["Be", 0.8799, 0.9017, 0.6343], ["O", 0.5259, 0.4445, 0.9856], ["O", 0.7407, 0.4764, 0.073], ["O", 0.0737, 0.0177, 0.1384], ["Be", 0.2882, 0.6433, 0.9351], ["O", 0.8914, 0.7751, 0.9989], ["Be", 0.1411, 0.9021, 0.2296], ["O", 0.6774, 0.8402, 0.8153], ["Be", 0.9784, 0.3171, 0.8966], ["O", 0.6631, 0.12, 0.5622], ["O", 0.4637, 0.7225, 0.2313], ["Si", 0.9667, 0.0035, 0.2284], ["O", 0.4749, 0.9416, 0.9223], ["Be", 0.5172, 0.1364, 0.091], ["O", 0.4322, 0.211, 0.0194], ["Be", 0.2877, 0.4551, 0.1958], ["O", 0.8673, 0.3051, 0.9695], ["Be", 0.4622, 0.1933, 0.6915], ["Be", 0.4169, 0.9804, 0.7876], ["Be", 0.727, 0.5259, 0.7325], ["Be", 0.7296, 0.5565, 0.1942], ["Be", 0.2133, 0.0932, 0.6999], ["Be", 0.918, 0.2517, 0.293], ["O", 0.8813, 0.7735, 0.393], ["O", 0.251, 0.1846, 0.1603], ["O", 0.6224, 0.6284, 0.9285], ["Be", 0.0749, 0.7323, 0.6092], ["O", 0.5929, 0.5142, 0.6616], ["O", 0.4258, 0.4915, 0.1924], ["Be", 0.4052, 0.9714, 0.0345], ["Be", 0.1786, 0.8658, 0.9983], ["Be", 0.0973, 0.5253, 0.8616], ["Be", 0.4507, 0.8922, 0.5941], ["O", 0.4319, 0.0031, 0.5086], ["O", 0.2305, 0.558, 0.4348], ["Si", 0.303, 0.2511, 0.0442], ["Si", 0.5415, 0.6718, 0.3355], ["O", 0.8567, 0.9314, 0.1681], ["O", 0.4335, 0.5473, 0.8023], ["Be", 0.9157, 0.6896, 0.7629], ["O", 0.5084, 0.073, 0.7177], ["Si", 0.0416, 0.3044, 0.5082], ["O", 0.1848, 0.3297, 0.5044], ["Be", 0.3878, 0.6334, 0.1632], ["Be", 0.6158, 0.2924, 0.3912], ["O", 0.9604, 0.2149, 0.8101], ["O", 0.0094, 0.1792, 0.5717], ["O", 0.2296, 0.7575, 0.9346], ["O", 0.2572, 0.3685, 0.2962], ["O", 0.2661, 0.9879, 0.0199], ["Si", 0.476, 0.4475, 0.7102], ["O", 0.1019, 0.7525, 0.482], ["Si", 0.6561, 0.4905, 0.9598], ["O", 0.3435, 0.1456, 0.3606], ["Be", 0.8224, 0.3609, 0.0779], ["Be", 0.2818, 0.7802, 0.6787], ["O", 0.4545, 0.0301, 0.1518], ["O", 0.6203, 0.5607, 0.2722], ["O", 0.1827, 0.2426, 0.7168], ["Si", 0.6894, 0.2345, 0.2189], ["O", 0.9815, 0.9308, 0.5478], ["Be", 0.7237, 0.1112, 0.6826], ["O", 0.8404, 0.6188, 0.2214], ["O", 0.0821, 0.038, 0.7162], ["O", 0.7795, 0.8068, 0.5841], ["Si", 0.9183, 0.5237, 0.571], ["O", 0.1403, 0.7982, 0.1354], ["O", 0.3446, 0.4314, 0.6525], ["O", 0.2098, 0.0609, 0.5509], ["O", 0.9999, 0.4122, 0.5933], ["O", 0.9223, 0.8403, 0.7688], ["O", 0.5168, 0.3129, 0.7482], ["O", 0.6997, 0.4266, 0.8419], ["O", 0.6898, 0.1815, 0.3515], ["O", 0.6498, 0.7514, 0.3875], ["Be", 0.7998, 0.924, 0.814], ["O", 0.3911, 0.6102, 0.0134], ["Be", 0.4866, 0.5823, 0.9221], ["O", 0.2567, 0.9673, 0.2464], ["Be", 0.3428, 0.6129, 0.5009], ["Be", 0.2077, 0.0468, 0.1395], ["Si", 0.7547, 0.8287, 0.4447], ["O", 0.0567, 0.6489, 0.294], ["O", 0.787, 0.9921, 0.6984], ["O", 0.9252, 0.1222, 0.2827], ["O", 0.3721, 0.2135, 0.5881], ["Be", 0.0774, 0.9106, 0.7726], ["O", 0.8471, 0.9707, 0.9349], ["O", 0.0868, 0.3936, 0.8791], ["O", 0.7265, 0.2013, 0.787], ["O", 0.6698, 0.861, 0.0375], ["O", 0.2941, 0.3928, 0.0603], ["Be", 0.9708, 0.6671, 0.9867], ["Be", 0.6856, 0.8687, 0.6679], ["O", 0.7898, 0.6369, 0.7866], ["Be", 0.0102, 0.8541, 0.4392], ["O", 0.9883, 0.3214, 0.3814], ["Be", 0.538, 0.4532, 0.2487], ["O", 0.5806, 0.8948, 0.5974], ["Be", 0.1667, 0.2896, 0.841], ["Be", 0.036, 0.1727, 0.7106], ["Be", 0.662, 0.4594, 0.5601], ["O", 0.0162, 0.6422, 0.8598], ["O", 0.2179, 0.5796, 0.8256], ["O", 0.3075, 0.6585, 0.6248], ["Be", 0.5958, 0.8874, 0.9287], ["Be", 0.2673, 0.3086, 0.6182], ["Si", 0.9149, 0.6484, 0.3323], ["O", 0.0368, 0.9151, 0.3192], ["Be", 0.7117, 0.0817, 0.4437], ["Si", 0.3346, 0.1032, 0.4979], ["Be", 0.5588, 0.0336, 0.5948], ["O", 0.91, 0.551, 0.4339], ["Be", 0.414, 0.4679, 0.0561], ["Be", 0.8373, 0.2151, 0.8622], ["O", 0.6483, 0.1667, 0.1064], ["Be", 0.1414, 0.6506, 0.4093], ["Be", 0.9523, 0.8779, 0.9097], ["O", 0.4605, 0.6239, 0.4399], ["O", 0.6066, 0.3768, 0.4819], ["O", 0.298, 0.0524, 0.7957]]}, "run_times": ["r²SCAN and HSE06 on the channel's crystal in our DFT code (8 atoms): 26 s on 16 vCPUs (Intel Xeon).", "melt, quench and vibrations of the glass with PET-MAD, 6 runs (143 atoms): 2,353 to 3,556 s each on 4 vCPUs (AMD EPYC).", "r²SCAN relaxation of the glass in our DFT code, 6 runs (143 atoms): 131 to 321 s each on 16 vCPUs (AMD EPYC, Intel Xeon).", "levels of the glass in our DFT code, once with HSE06 and twice with dielectric-dependent PBE0, 6 runs (143 atoms): 154 to 404 s each on 16 vCPUs (AMD EPYC, Intel Xeon).", "melt and quench of the insulator on the channel with PET-MAD, 10 runs (258 atoms): 730 to 1,785 s each on 16 vCPUs (AMD EPYC, Intel Xeon).", "r²SCAN relaxation of the stack in our DFT code, 10 runs (258 atoms): 112 to 504 s each on 16 vCPUs (AMD EPYC, Intel Xeon)."]}